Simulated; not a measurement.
{"formula": "RuZn3", "space_group": "Pm-3m", "property": "plasma frequency and Fermi velocity", "method": {"name": "r²SCAN", "program": "The DFT code and BoltzTraP2 26.3.1", "known_error": "In our tests on 28 metals, its plasma frequencies missed the measured ones by 13% in the median and were mostly too high, most of all in the magnets Fe and FeSn, at 1.7 and 2.6 times the measured."}, "notes": ["BoltzTraP2 interpolated the bands from 330 irreducible k-points. The sums over the Fermi surface are at 300 K, without spin–orbit coupling. The plasma frequency is Drude's, unscreened. All electrons are taken to have one mean free path λ, which isn't calculated. Correlations that make electrons heavier are left out."], "structure": {"cell": {"a": 3.766}, "sites": [["Ru", "1a", 0, 0, 0], ["Zn", "3c", 0, 0.5, 0.5]], "relaxed_in": "r²SCAN", "starting_structure": "a calculated one from the Open Quantum Materials Database"}, "values": {"plasma_frequency_eV": 4.87, "rms_fermi_velocity_1e5_m_per_s": 6.06, "resistivity_times_mean_free_path_1e-16_ohm_m2": 13.0}, "ground_state": {"method": "r²SCAN", "program": "dft", "energy_above_hull_meV_per_atom": 0, "magnetic_order": "none"}, "notes_on_the_results": {"notes": ["On their own k-mesh, these sums have 0.33 states per eV and atom at the Fermi level."]}, "run_times": {"this_property": ["r²SCAN single point with band energies, 5 runs (4 atoms, 864 k-points): from 4 s (bands at 60 k-points) to 6 s (bands at 320 k-points) on 4 vCPUs (AMD EPYC), summing to 26 s.", "BoltzTraP2, band interpolation and Boltzmann transport, 3 runs (4 atoms, 3 bands): from 7 s (60 irreducible k-points) to 9 s (330 irreducible k-points) on 4 vCPUs (Intel Xeon), summing to 25 s.", "Together these used 3.4 vCPU-minutes."]}}